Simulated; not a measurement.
{"formula": "HfCrAl6", "space_group": "P4/mmm", "property": "optical response and colour of a metal", "method": {"name": "r²SCAN", "program": "dft", "known_error": "In our tests on 21 metals, its reflectance near 633 nm missed the measured one by 4 percentage points in the median, but by 19 to 28 in copper, TiN and AuAl₂, and in an earlier test by 38 in VN."}, "notes": ["The spectrum is that of independent particles, without local fields or spin–orbit coupling. The free electrons' damping isn't calculated, but taken as 0.1 eV. The transitions between bands are smeared by 0.1 eV, and their lifetimes, which would smooth peaks and dips, are left out.", "A reflectance is a flat surface's at normal incidence, and the colour is that of its mirror reflection in daylight. They and ε are means over polarisations. The film is free-standing and has that mean ε, and the sunlight is AM1.5G. The sphere is far smaller than the wavelength, and a value for a range is a mean over photon energy.", "These are the figures of the magnetic order that is given, and can change much with that order. The plasma energy and colour can be far off if the moments are false.", "The lowest plasmon is taken as the first energy at which ε₁ rises through zero with an ε₂ under 2, or under 5 if that zero is sharp. The strongest peak of energy loss can lie far higher. Over 8 eV ε₁ often grazes zero, so the plasmon can be many eV wide, and another zero could have counted. Its energy hasn't been tested against measurement.", "The remaining notes are on the crystal's structure and ground state.", "r²SCAN puts the magnetic metals Cr, Fe and Co too low in energy beside many of their compounds, so one that has been made can seem unstable, most of all where that element is among its competing phases.", "r²SCAN can give a metal moments that are too large, or that the real one lacks, and can choose the wrong order."], "structure": {"cell": {"a": 3.987, "c": 7.986}, "sites": [["Hf", "1a", 0, 0, 0], ["Cr", "1b", 0, 0, 0.5], ["Al", "1c", 0.5, 0.5, 0], ["Al", "1d", 0.5, 0.5, 0.5], ["Al", "4i", 0, 0.5, 0.2629]], "relaxed_in": "r²SCAN", "starting_structure": "a calculated one from the Alexandria database"}, "values": {"unscreened_plasma_energy_of_free_electrons_eV": 4.75, "least_unscreened_plasma_energy_over_polarisations_eV": 4.64, "polarisation_of_plasmon_and_onset": "none, as they are those of the mean ε", "lowest_plasmon_eV": 16.7, "interband_onset_eV": null, "reflectance_percent": {"450 nm": 55, "550 nm": 57, "633 nm": 58, "650 nm": 58}, "permittivity_at_633_nm": {"ε1": 0.82, "ε2": 27}, "interband_ε2": {"0.5 eV": 48, "0.75 eV": 47, "1 eV": 35, "1.25 eV": 32, "1.5 eV": 28, "2 eV": 26, "3 eV": 20, "5 eV": 12}, "colour_CIELAB": {"L*": 80, "a*": -1, "b*": 2, "C*": 2}, "sunlight_absorbed_by_an_opaque_piece_percent": 39, "daylight_through_a_10_nm_film_percent": 17, "width_of_hyperbolic_range_eV": 0.0, "absorption_of_a_small_sphere_in_water_um2_per_um3": {"400 to 700 nm": 11, "700 to 1350 nm": 4.5}, "mean_interband_ε2_from_800_to_2500_nm": 38}, "ground_state": {"method": "r²SCAN", "program": "dft", "energy_above_hull_meV_per_atom": 41, "magnetic_order": "ferromagnetic"}, "notes_on_the_results": {"notes": ["The free electrons' plasma energy is 4.75 eV (4.8 across c and 4.6 along c). The mean ε₁ first rises through zero at 1.36 eV, but with an ε₂ of 30 that is too damped to count as a plasmon. The lowest zero that is sharp, or has little loss, is the plasmon at 16.70 eV.", "The mean ε₂ of the transitions between bands is already over 1 at 0.3 eV, the lowest energy that is looked at, so no onset is given. A clear window, in which it stays under 1 just above the plasmon, is looked for only where the plasmon lies under 5 eV.", "At 633 nm, by axis, ε is 2.3 + 28i across c and −2.2 + 25i along c.", "The absorption of a small sphere of it in water has no strong, clear peak between 0.5 and 5 eV, but rises to 43 μm² per μm³ by 5 eV. The sphere's plasmon needs ε₁ near −3.5 and a small ε₂.", "From 1.33 eV to 2.08 eV, ε₁ is negative for one polarisation and positive for another, and that is the widest of several such stretches. But to count as hyperbolic it has to be larger in size than ε₂ in both, and no such range is 0.05 eV wide. Within that stretch it comes nearest at 1.56 eV, where ε is 6.1 + 27i across c and −4.0 + 32i along c."]}, "run_times": {"this_property": ["r²SCAN single point with independent-particle optics (8 atoms, 648 k-points, 324-point k-mesh for the optics, 81 bands, k·p interpolation between the k-points, spin-polarised): 2.8 min on 4 vCPUs (Intel Xeon)."]}}